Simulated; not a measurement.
{"formula": "WMoSeS3", "space_group": "P3m1", "property": "Bader charges", "method": {"name": "r²SCAN+rVV10, with Bader's analysis of the density", "program": "our DFT code", "known_error": "In our tests on over 100 crystals, our DFT code's and VASP's mean charges of an element differed by 0.01 e in the median, and by about 0.3 e at most, in perchlorates, where our DFT code's match a calculation with all the electrons."}, "notes": ["Sites are numbered by element in the order of the structure's list, and are given only where an element's atoms differ by 0.05 e or more.", "A Bader charge is not an oxidation state: in a salt it's usually smaller, and in an alloy it also counts how the atoms share the space.", "Our own script averages the atoms' charges, and gives any maximum of the density on a bond between two like atoms of a non-metal or metalloid to those atoms.", "The values leave out spin–orbit coupling.", "The remaining notes are on the crystal's structure and ground state.", "With spin–orbit coupling a gap in r²SCAN+rVV10 is usually too narrow, so it needn't be nearer the real one than the gap without."], "caution": "The crystal's structure or ground state is in some doubt; see the notes after the results.", "structure": {"cell": {"a": 3.203, "c": 25.254}, "sites": [["W", "1a", 0, 0, 0], ["W", "1b", "1/3", "2/3", 0.2549], ["Mo", "1a", 0, 0, 0.5091], ["Mo", "1b", "1/3", "2/3", 0.7543], ["Se", "1a", 0, 0, 0.1876], ["Se", "1a", 0, 0, 0.3223], ["S", "1a", 0, 0, 0.693], ["S", "1a", 0, 0, 0.8155], ["S", "1b", "1/3", "2/3", 0.0614], ["S", "1b", "1/3", "2/3", 0.4478], ["S", "1b", "1/3", "2/3", 0.5703], ["S", "1b", "1/3", "2/3", 0.9386]], "relaxed_in": "r²SCAN+rVV10", "starting_structure": "a calculated one from the Alexandria database"}, "values": {"mean_charges_e": {"W": 1.3, "Mo": 1.32, "Se": -0.56, "S": -0.69}, "charges_of_unlike_sites_e": {"W1": 1.47, "W2": 1.13, "S1": -0.66, "S2": -0.66, "S3": -0.74, "S4": -0.67, "S5": -0.66, "S6": -0.73}, "mean_basin_volumes_Å3": {"W": 13.3, "Mo": 12.5, "Se": 22.8, "S": 21.2}}, "ground_state": {"method": "r²SCAN+rVV10", "program": "our DFT code", "energy_above_hull_meV_per_atom": 26, "magnetic_order": "none"}, "notes_on_the_results": {"notes": ["The remaining notes are on the crystal's structure and ground state.", "The crystal's relaxation moved far from the starting structure.", "At its size, the gap in r²SCAN+rVV10 is typically 20 to 40% too narrow, by our tests, and can be under half the real one."]}, "run_times": {"this_property": ["Our DFT code, r²SCAN+rVV10 single point with Bader charges (12 atoms, 225 k-points): 50 s on 4 vCPUs (AMD EPYC)."]}}